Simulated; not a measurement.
{"formula": "C7HClKNO4", "space_group": "P2_1/c", "property": "relaxed structure and formation energy", "method": {"name": "r²SCAN+rVV10", "program": "dft", "known_error": "On molecular and organic crystals with hydrogen in our tests, none with a Hubbard U, it put 14 formation energies 0.1 eV per atom below their measured enthalpies, and made volumes 5% too small, on average. Its competing phases and elements may have used any of our builds. Put on one zero, their energies agreed within 0.13 meV per atom in nine of ten, but about one magnetic run in fifty ended in another state."}, "notes": ["The hull is built from a list of measured and predicted phases of these elements, in the same method. Most of those were relaxed by a learned potential and then loosely by DFT, which in a few left the potential's cell as it was.", "An organic compound can lie far above the hull and still keep, since its bonds change only over high barriers.", "The groups are judged by their atoms' distances, and leave out bonds to metals.", "A label such as C1 counts that element's sites, in the structure's order.", "Our list of phases has no other structure of this formula, so none was compared.", "The gap in r²SCAN+rVV10 is typically 20 to 30% too narrow, by our tests."], "caution": "Some of these results are doubtful; see the notes after them.", "values": {"formation_energy_eV_per_atom": -0.571, "energy_above_hull_meV_per_atom": 339, "cohesive_energy_eV_per_atom": 5.55, "band_gap_eV": 1.69, "gap_is_direct": true, "least_direct_gap_eV": 1.69, "density_g_per_cm3": 2.01, "volume_Å3_per_atom": 13.1, "magnetic_order": "none", "covalent_groups_of_non_metals_per_formula_unit": {"C7HClNO4": 1}, "dimensions_of_bonding": 3, "is_polar": false, "nearest_neighbours_Å": {"O–H": 1.0, "C–N": 1.16, "C–O": 1.22, "C–C": 1.36, "C–Cl": 1.72, "K–O": 2.69}, "neighbours": {"K": "5 O (4 at 2.69 to 2.81 and 1 at 3.25 Å), 2 N at 2.89 and 2.98 Å and 2 Cl at 3.33 and 3.37 Å", "C1, C3, C5 and C7": "1 O at 1.22 to 1.31 Å and 2 C at 1.36 to 1.54 Å", "C2": "1 N at 1.16 Å and 1 C at 1.40 Å (N–C–C 179°)", "C4": "3 C (1 at 1.40, 1 at 1.42 and 1 at 1.43 Å)", "C6": "2 C at 1.36 and 1.44 Å (122° apart) and 1 Cl at 1.72 Å", "O1 and O4": "1 C at 1.23 to 1.24 Å and 1 K at 2.69 to 2.81 Å", "O2": "1 C at 1.22 Å and 2 K at 2.74 and 2.76 Å", "O3": "1 H at 1.00 Å, 1 C at 1.31 Å and 1 K at 3.25 Å", "N": "1 C at 1.16 Å and 2 K at 2.89 and 2.98 Å", "H": "1 O at 1.00 Å, facing 1 O at 1.69 Å (O–H···O 159°)", "Cl": "1 C at 1.72 Å and 2 K at 3.33 and 3.37 Å"}, "shortest_distances_of_other_pairs_Å": {"K–C": 3.44}, "lowest_mixture_of_other_formulas": [{"formula": "CO2", "space_group": "Pa-3", "share_of_atoms": 0.3, "formation_energy_eV_per_atom": -1.384, "structure_is_from": "the Materials Project"}, {"formula": "C", "share_of_atoms": 0.3}, {"formula": "C3H3O3N3", "space_group": "C2/c", "share_of_atoms": 0.267, "formation_energy_eV_per_atom": -0.711, "structure_is_from": "the Materials Project"}, {"formula": "KCl", "space_group": "Fm-3m", "share_of_atoms": 0.133, "formation_energy_eV_per_atom": -2.288, "structure_is_from": "the Materials Project"}], "energy_above_that_mixture_meV_per_atom": 339}, "structure": {"cell": {"a": 6.958, "b": 16.977, "c": 6.784, "beta": 101.19}, "sites": [["K", "4e", 0.1503, 0.0617, 0.2805], ["C", "4e", 0.1781, 0.7011, 0.5121], ["C", "4e", 0.2107, 0.6555, 0.0253], ["C", "4e", 0.2729, 0.6202, 0.5721], ["C", "4e", 0.2907, 0.7306, 0.0726], ["C", "4e", 0.4251, 0.1856, 0.7617], ["C", "4e", 0.4693, 0.6184, 0.687], ["C", "4e", 0.4869, 0.7346, 0.1846], ["O", "4e", 0.0077, 0.6995, 0.4144], ["O", "4e", 0.1756, 0.561, 0.5207], ["O", "4e", 0.2458, 0.1826, 0.6588], ["O", "4e", 0.41, 0.1768, 0.2572], ["N", "4e", 0.1468, 0.5931, 0.9858], ["H", "4e", 0.177, 0.2346, 0.6418], ["Cl", "4e", 0.4286, 0.0285, 0.7379]], "relaxed_in": "r²SCAN+rVV10", "before_relaxation": {"source": "a measured one from the Crystallography Open Database", "space_group": "P2_1/c", "cell": {"a": 7.106, "b": 17.051, "c": 7.039, "beta": 102.39}, "sites": [["K", "4e", 0.1516, 0.0634, 0.2857], ["C", "4e", 0.1773, 0.7016, 0.5056], ["C", "4e", 0.2066, 0.6549, 0.0181], ["C", "4e", 0.2688, 0.6207, 0.5682], ["C", "4e", 0.2884, 0.7312, 0.0644], ["C", "4e", 0.4327, 0.1855, 0.7695], ["C", "4e", 0.4654, 0.6194, 0.6823], ["C", "4e", 0.4814, 0.7347, 0.1751], ["O", "4e", 0.0093, 0.6998, 0.4065], ["O", "4e", 0.1743, 0.5617, 0.5211], ["O", "4e", 0.2534, 0.1831, 0.6649], ["O", "4e", 0.4162, 0.1772, 0.2688], ["N", "4e", 0.1434, 0.5936, 0.9806], ["H", "4e", 0.205, 0.2293, 0.653], ["Cl", "4e", 0.4355, 0.0288, 0.7406]]}}, "measured": ["Measured at an unlisted temperature: a = 7.106 Å, b = 17.051 Å, c = 7.039 Å and β = 102.39° (Atzori et al., Dalton transactions, 2015; COD 7035665). The relaxed volume is 5.6% smaller. In the measured cell, the relaxed fractional coordinates put every atom but H within 0.09 Å of its measured place, and every H within 0.22 Å. A measured place of H is often rough, above all where it was found with X-rays, which hardly see H and put it too near the atom that it is bonded to."], "notes_on_the_results": {"notes": ["DFT reaches this structure both by itself and after a learned potential has taken the relaxation's first steps. No distortion of lower symmetry was looked for, except any that an order of spins or orbitals brings, so the crystal may be unstable against one.", "Its volume ends 6% smaller than in the measured structure from which it began.", "The formation energy is relative to bcc K, graphite, O₂ molecules, N₂ molecules, H₂ molecules and Cl₂ molecules.", "No moments survive from a start with parallel spins.", "The band gap is direct, at Γ."]}, "run_times": {"relaxation_and_ground_state": ["The learned potential PET-MAD, first guess at the structure, which DFT may not use (60 atoms): 23 s on 4 vCPUs (AMD EPYC).", "r²SCAN+rVV10 single point, 3 runs (60 atoms): from 21 s (12 k-points, spin-polarised) to 26 s (60 k-points) on 16 vCPUs (AMD EPYC), summing to 68 s.", "r²SCAN+rVV10 relaxation, 2 runs (60 atoms): 29 s (8 k-points, 11 steps) and 31 s (12 k-points, 9 steps) on 16 vCPUs (AMD EPYC).", "r²SCAN+rVV10 single point with band energies, 2 runs (60 atoms, 16 k-points): 15 s (bands at 5 k-points) and 26 s (bands at 28 k-points) on 16 vCPUs (AMD EPYC).", "Together these used 47 vCPU-minutes."]}}